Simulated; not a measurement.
{"formula": "Hf3TiIr12", "space_group": "P4/mmm", "property": "electric field gradients and quadrupole couplings", "method": {"name": "r²SCAN", "program": "dft", "known_error": "In our tests on 74 crystals, 83 quadrupole couplings of various elements lay typically 10% from the measured ones, and within 25% four times in five, though small ones can be far off."}, "notes": ["Spin–orbit coupling is left out, which can move the gradients at and beside Hf and Ir. In our tests it moved some heavy elements' by next to nothing, and Bi's in Bi₂Se₃ by over half."], "caution": "Some of these results are doubtful; see the notes after them.", "structure": {"cell": {"a": 3.921, "c": 15.672}, "sites": [["Hf", "1a", 0, 0, 0], ["Hf", "2g", 0, 0, 0.2525], ["Ti", "1b", 0, 0, 0.5], ["Ir", "1c", 0.5, 0.5, 0], ["Ir", "1d", 0.5, 0.5, 0.5], ["Ir", "2h", 0.5, 0.5, 0.2527], ["Ir", "4i", 0, 0.5, 0.1265], ["Ir", "4i", 0, 0.5, 0.3803]], "relaxed_in": "r²SCAN", "starting_structure": "a guess, made by putting other elements into another crystal's structure, and relaxing or resizing it with learned potentials"}, "values": {"sites": null}, "ground_state": {"method": "r²SCAN", "program": "dft", "energy_above_hull_meV_per_atom": 3, "magnetic_order": "none"}, "notes_on_the_results": {"notes": ["The gradients are for atoms at rest. Vzz is the tensor's principal value of largest size, in 10²¹ V/m², and η its asymmetry. C_Q is the size of eQVzz/h, for ¹⁹¹Ir, which has spin 3/2 and Q = +816 mb (Stone, IAEA, INDC(NDS)-0833, 2021). A site's number counts its element's sites in the structure's order. None is given as a value, since a gradient at Ir didn't settle.", "At Ir1, Vzz = −6.74 along c and η = 0, so ¹⁹¹Ir has C_Q = 133 MHz and its NQR line at 66.5 MHz. A coarser mesh of k-points changes it by 7%.", "The gradient at Ir2 didn't settle, since its Vzz of about −2.08 changes by 0.54 on a coarser mesh of k-points.", "At Ir3, Vzz = −7.11 along c and η = 0, so ¹⁹¹Ir has C_Q = 140 MHz and its NQR line at 70.2 MHz. A coarser mesh of k-points changes it by 6%.", "At Ir4, Vzz = −5.90 at right angles to c and η = 0.08, so ¹⁹¹Ir has C_Q = 116 MHz and its NQR line at 58.2 MHz. A coarser mesh of k-points changes it by 9%.", "At Ir5, Vzz = −6.34 at right angles to c and η = 0.04, so ¹⁹¹Ir has C_Q = 125 MHz and its NQR line at 62.6 MHz. A coarser mesh of k-points changes it by 7%.", "By Löwdin's projections, Ir1's d orbitals hold 7.92 electrons, and dxy + dx²−y² − (dxz + dyz)/2 − dz² is +0.09, with z along the axis of Vzz; Ir3's d orbitals hold 7.92 electrons, and dxy + dx²−y² − (dxz + dyz)/2 − dz² is +0.09, with z along the axis of Vzz; Ir5's d orbitals hold 7.91 electrons, and dxy + dx²−y² − (dxz + dyz)/2 − dz² is +0.09, with z along the axis of Vzz. These counts move charge from anions to cations, so they compare only between sites with like neighbours, and to about 0.03 electron. A positive imbalance makes Vzz more positive, but uneven p orbitals, which aren't counted, often outweigh it.", "Vzz at other sites: Hf1 +0.27, Hf2 +0.11, Ti −0.19. Vzz at Hf is unsure, since it changes much with the k-points.", "At another element's site that isn't called unsure, a coarser mesh of k-points may change the gradient by up to a quarter, or by 0.04 × 10²¹ V/m² where it is small."]}, "run_times": {"this_property": ["r²SCAN single point with electric field gradients (16 atoms, 768 k-points, 800 eV cutoff): 2.1 min on 16 vCPUs (Intel Xeon).", "r²SCAN single point with electric field gradients (16 atoms, 392 k-points, 800 eV cutoff): 7.2 min on 4 vCPUs (Intel Xeon).", "r²SCAN single point (16 atoms, 864 k-points): 58 s on 16 vCPUs (Intel Xeon).", "Together these used 78 vCPU-minutes."]}}